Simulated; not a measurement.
{"material": "amorphous Si₆₇B₂₁H₁₂ at 2.285 g/cm³", "family": "covalent amorphous films", "design": {"base": "Si", "second": "H", "second_percent": 12, "third": "B", "third_percent": 21, "fourth": null, "fourth_percent": 0, "packing": 100}, "nominal_atomic_percent": {"B": 21.0, "H": 12.0, "Si": 67.0}, "method": "One cell of this glass, which learned potentials quenched from the melt and DFT then relaxed. One cell's values scatter about the glass's. Springs hindered gas molecules from forming while it was hot, and where there is Si they also hinder any O from bonding to C or H. The density is an input. So fast a quench leaves far more dangling bonds than a real film has, and the composition may really crystallise or unmix. VASP then calculated the cells in r²SCAN+rVV10 at one k-point, without spin. A cell counts as relaxed if no force is over 0.15 eV/Å. A learned potential proposes how the ions follow a strain or a field, and directions in which it slides are pinned. That can leave one cell's modulus a fifth too high. The moduli are Voigt's averages, an upper bound. Neighbours are counted within 0.4 Å of the sum of their covalent radii but not across four-membered rings, and their means are over the atoms other than hydrogen. The mean bond length averages each kind of bond's median, and leaves out bonds to hydrogen. The formation energy is from the elements' crystals and molecules, whose runs had their own cutoff and k-meshes, with no correction. The electrons' responses are plain r²SCAN's. The spectrum is of independent electrons on a finer mesh, with the empty bands raised by HSE06's shift. The index is at 633 nm, from ε∞ in a finite field, with that spectrum's dispersion. A defect's absorption can pull a cell's index below √ε∞.", "check_against_measurements": {"summary": "Against measurements on deposited films, at their measured densities, this method's mean error, and its root-mean-square error in a change, were: Young's modulus 15% high and 31% (9 cases, and 4 with no value); index 31% high and 76% (10 cases, and 7 with no value); dielectric constant κ 4% low and 23% (13 cases, and 1 with no value). Over amorphous materials of all sorts, they were 1% high and 2% for 50 bond lengths, and 1% high and 13% for 53 coordination numbers. The index did no better than predicting no change. No formation energy or thermal conductivity was compared.", "properties": {"Young's modulus": {"bar": "missed, with an error in a change of 31%, against a bar of 22% and 143% for predicting no change", "least_change_taken_as_resolved": "37%"}, "dielectric constant κ": {"bar": "missed, with an error in a change of 23%, against a bar of 15% and 40% for predicting no change", "least_change_taken_as_resolved": "27%"}, "mean bond length": {"bar": "missed, with an error in a change of 2.7% among films, against a bar of 2% and 22% for predicting no change", "least_change_taken_as_resolved": "4%"}, "mean coordination number": {"bar": "missed, with an error in a change of 13% (15% among films), against a bar of 10% and 69% for predicting no change", "least_change_taken_as_resolved": "17%"}}, "failed": {"refractive index": "an error in a change of 76%, against a bar of 3.5% and 18% for predicting no change"}}, "atoms_in_the_cell": {"B": 23, "H": 13, "Si": 73}, "density_g_per_cm3": 2.285, "youngs_modulus_gpa": 112.376, "mean_coordination": 4.24, "mean_bond_length_angstrom": 2.209, "formation_energy_ev_per_atom": 0.313, "pressure_gpa": 0.045, "bulk_modulus_gpa": 81.212, "shear_modulus_gpa": 44.264, "hse06_gap_between_levels_at_gamma_ev": 0.242, "failures": ["It gave no response to a field. Its gap in r²SCAN is under 0.25 eV, which is too narrow for a finite field."], "structure_from_the_learned_potential": {"cubic_cell_side_angstrom": 11.888, "positions_angstrom": {"B": [[7.049, 2.406, 2.16], [8.042, 3.154, 3.323], [9.466, 9.974, 1.679], [3.218, 7.952, 6.882], [5.962, 10.836, 1.432], [7.032, 10.566, 7.406], [6.333, 9.602, 0.323], [5.546, 11.706, 10.284], [0.694, 0.0, 4.945], [8.369, 0.882, 8.724], [3.097, 0.647, 7.555], [10.015, 6.353, 2.453], [5.827, 11.509, 6.575], [1.294, 4.492, 3.116], [8.91, 2.48, 1.986], [6.467, 2.428, 3.804], [7.154, 9.248, 4.124], [6.405, 10.287, 10.718], [4.095, 11.129, 7.307], [5.526, 1.186, 11.297], [4.77, 0.792, 7.14], [4.446, 6.876, 7.403], [10.509, 1.985, 2.495]], "H": [[4.21, 10.522, 8.332], [2.97, 1.193, 8.617], [6.016, 3.951, 7.03], [4.489, 11.298, 9.858], [5.212, 2.808, 9.018], [1.847, 2.466, 0.324], [6.518, 3.254, 1.487], [4.135, 5.58, 7.521], [11.018, 3.064, 2.605], [0.558, 10.744, 4.594], [5.014, 4.731, 4.945], [2.288, 11.222, 10.264], [0.559, 3.556, 3.125]], "Si": [[10.588, 8.779, 4.869], [8.432, 2.904, 8.734], [10.214, 8.153, 10.97], [6.935, 6.385, 10.461], [10.55, 3.796, 8.887], [10.95, 10.343, 10.33], [6.587, 0.554, 4.767], [1.488, 3.414, 11.107], [0.723, 8.047, 3.967], [0.408, 10.137, 8.321], [0.239, 2.07, 9.733], [9.023, 3.617, 0.327], [11.102, 4.22, 11.178], [6.847, 9.38, 8.999], [8.637, 4.87, 2.314], [5.303, 2.978, 10.514], [8.879, 11.331, 7.287], [2.408, 7.115, 5.277], [7.033, 7.695, 0.571], [3.009, 10.432, 11.312], [3.619, 1.992, 5.863], [2.603, 1.384, 1.994], [11.109, 5.699, 7.663], [3.473, 4.512, 10.536], [6.583, 6.019, 2.129], [2.088, 3.49, 6.75], [1.53, 4.973, 5.032], [5.932, 10.614, 3.371], [6.125, 7.559, 3.811], [9.464, 7.308, 7.598], [7.498, 3.905, 6.857], [11.76, 6.44, 10.752], [1.178, 0.097, 6.938], [9.343, 7.931, 1.268], [8.469, 7.81, 9.542], [10.99, 1.079, 4.289], [2.864, 4.98, 8.366], [11.3, 10.615, 1.08], [8.988, 0.064, 5.027], [1.368, 9.39, 0.736], [8.952, 9.947, 3.629], [5.364, 7.53, 9.091], [2.407, 9.132, 2.776], [1.075, 6.429, 8.772], [10.404, 9.442, 7.109], [4.31, 5.59, 1.827], [8.19, 2.465, 5.176], [6.37, 0.419, 8.487], [4.344, 0.074, 0.635], [0.172, 2.239, 7.402], [8.962, 11.787, 10.383], [10.536, 2.864, 5.676], [0.206, 6.167, 2.539], [0.082, 0.945, 1.534], [3.592, 8.372, 10.35], [1.188, 7.061, 0.614], [7.403, 4.056, 10.564], [3.814, 7.339, 3.338], [11.149, 5.083, 5.466], [5.949, 7.012, 6.108], [3.999, 9.603, 6.057], [8.08, 6.113, 6.127], [3.668, 10.599, 4.004], [6.722, 0.898, 0.951], [3.324, 6.495, 11.793], [3.082, 3.718, 2.613], [9.707, 6.603, 4.438], [2.073, 8.466, 8.458], [4.774, 3.383, 4.316], [6.437, 9.322, 5.959], [10.995, 0.738, 11.268], [8.002, 10.828, 0.529], [2.466, 0.67, 4.256]]}}, "structure_relaxed_by_dft": {"cubic_cell_side_angstrom": 11.888, "positions_angstrom": {"B": [[7.093, 2.386, 2.16], [8.064, 3.173, 3.329], [9.474, 9.968, 1.721], [3.236, 7.83, 6.796], [6.02, 10.799, 1.411], [7.049, 10.658, 7.495], [6.344, 9.529, 0.263], [5.134, 11.709, 10.429], [0.747, 11.881, 4.962], [8.343, 0.903, 8.812], [3.092, 0.63, 7.559], [10.034, 6.36, 2.45], [5.873, 11.549, 6.567], [1.298, 4.459, 3.104], [8.874, 2.489, 1.94], [6.504, 2.401, 3.829], [7.159, 9.184, 4.195], [5.841, 10.196, 10.703], [4.156, 11.054, 7.272], [5.571, 1.208, 11.34], [4.762, 0.768, 7.196], [4.292, 6.576, 7.476], [10.459, 2.098, 2.452]], "H": [[4.374, 10.483, 8.317], [3.008, 1.222, 8.616], [6.008, 3.919, 7.052], [4.234, 11.885, 9.668], [5.252, 2.786, 9.059], [1.793, 2.52, 0.404], [6.534, 3.21, 1.459], [4.855, 5.722, 6.737], [11.037, 3.148, 2.47], [0.602, 10.711, 4.684], [5.047, 4.738, 4.921], [2.281, 11.149, 10.149], [0.608, 3.482, 3.103]], "Si": [[10.618, 8.774, 4.884], [8.416, 2.949, 8.764], [10.222, 8.173, 10.979], [6.947, 6.381, 10.5], [10.563, 3.76, 8.838], [11.009, 10.353, 10.346], [6.628, 0.541, 4.758], [1.512, 3.385, 11.115], [0.725, 8.057, 3.921], [0.44, 10.123, 8.322], [0.227, 2.011, 9.81], [9.056, 3.699, 0.322], [11.149, 4.205, 11.148], [6.694, 9.419, 9.03], [8.634, 4.903, 2.346], [5.306, 3.008, 10.553], [8.923, 11.347, 7.318], [2.338, 7.028, 5.235], [7.061, 7.661, 0.604], [3.045, 10.39, 11.192], [3.628, 1.986, 5.87], [2.647, 1.411, 2.049], [11.069, 5.733, 7.686], [3.452, 4.492, 10.459], [6.544, 6.033, 2.197], [2.145, 3.533, 6.796], [1.473, 4.906, 5.035], [5.961, 10.563, 3.374], [6.005, 7.554, 3.867], [9.416, 7.344, 7.671], [7.493, 3.981, 6.882], [11.781, 6.449, 10.704], [1.159, 0.121, 6.989], [9.36, 7.921, 1.272], [8.4, 7.904, 9.593], [11.018, 1.004, 4.261], [3.014, 5.132, 8.283], [11.335, 10.602, 1.17], [9.014, 0.023, 5.023], [1.393, 9.392, 0.66], [8.958, 9.896, 3.668], [5.367, 7.376, 9.048], [2.399, 9.11, 2.707], [1.085, 6.397, 8.734], [10.42, 9.439, 7.13], [4.307, 5.578, 1.791], [8.199, 2.485, 5.22], [6.365, 0.449, 8.533], [4.328, 0.029, 0.652], [0.185, 2.32, 7.443], [8.975, 11.851, 10.484], [10.567, 2.882, 5.572], [0.215, 6.142, 2.54], [0.141, 0.895, 1.745], [3.612, 8.3, 10.278], [1.191, 7.049, 0.601], [7.41, 4.073, 10.582], [3.734, 7.28, 3.301], [11.094, 5.121, 5.49], [5.761, 7.239, 6.201], [3.909, 9.552, 6.035], [7.966, 6.25, 6.158], [3.695, 10.53, 3.962], [6.758, 0.847, 0.978], [3.312, 6.445, 11.751], [3.124, 3.725, 2.628], [9.663, 6.628, 4.467], [2.1, 8.421, 8.395], [4.8, 3.378, 4.341], [6.468, 9.473, 6.021], [10.947, 0.716, 11.437], [8.013, 10.704, 0.501], [2.544, 0.626, 4.279]]}}, "run_times": ["melt and quenches on learned NEPs in LAMMPS, and an anneal on PET-MAD-S 1.6, 6 runs (109 to 110 atoms): 2,637 to 3,086 s each on 4 vCPUs (Intel Xeon).", "r²SCAN+rVV10 relaxation in VASP, 6 runs (109 to 110 atoms): 388 to 834 s each on 16 vCPUs (AMD EPYC, Intel Xeon).", "r²SCAN response to a field in VASP, with no result, 3 runs: 36 to 61 s each on 16 vCPUs (AMD EPYC, Intel Xeon).", "r²SCAN+rVV10 elastic constants in VASP, 6 runs (109 to 110 atoms): 462 to 1,340 s each on 16 vCPUs (AMD EPYC, Intel Xeon).", "HSE06 levels in VASP, 4 runs (109 atoms): 65 to 79 s each on 16 vCPUs (AMD EPYC, Intel Xeon).", "r²SCAN optical spectrum in VASP, 4 runs (109 atoms): 239 to 583 s each on 16 vCPUs (AMD EPYC, Intel Xeon).", "r²SCAN response to a field in VASP (109 atoms): 789 s on 16 vCPUs (Intel Xeon).", "r²SCAN+rVV10 force constants in VASP (109 atoms): 378 s on 16 vCPUs (AMD EPYC)."]}